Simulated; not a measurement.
{"title": "Selective deposition: a molecule's loss from a full layer of Hhfac [hexafluoroacetylacetone (enol)] on bare W(110), by H₂O [water]", "notation": "A star marks what is bound to the surface. Where an atom or a bond is called the face's, it may be the layer's.", "scope": "Only a few sorts of loss were searched, and “the by-product” is whatever leaves the layer. The co-reactant has to react within the layer. Any that splits elsewhere on the metal and diffuses in is left out. No other isomer of what leaves was searched.", "series": [{"series": "Selective deposition: a molecule's loss from a layer of Hhfac [hexafluoroacetylacetone (enol)] on each surface, by H₂O [water]", "what_changes": "the surface"}, {"series": "Selective deposition: a molecule's loss from a layer of each inhibitor on bare W(110), by H₂O [water]", "what_changes": "the inhibitor"}, {"series": "Selective deposition: a molecule's loss from a layer of Hhfac [hexafluoroacetylacetone (enol)] on bare W(110), by each co-reactant", "what_changes": "the co-reactant"}], "method": {"slab": "The slab was cut from the bulk crystal, with 4 atomic layers. The lowest 2 are held at the bulk's places. Its pattern was then repeated in a wider cell. It carries a layer of C₅HO₂F₆ from Hhfac, held by C–W, O–W and F–W bonds (Hhfac → C₅HO₂F₆* + ½ H₂), with 3 in the cell, or 2.0 per nm². Learned potentials proposed that packing, and it's full by our own criterion. For each sort of loss up to three molecules were tried, from the half that the potential finds better held (or the nearest pairs, for a disulfide), and the easiest is given. A weaker one may go sooner, and the last ones later. For this record DFT relaxed all but the 42 held atoms of the slab's 126 (W₈₄C₁₅H₃O₆F₁₈), in a periodic cell of 12.94 by 12.94 Å at 118° (1.48 nm²) that is 27.5 Å high.", "dft": "Plane-wave PAW DFT, with a cutoff of 570 eV (around which the plane waves fade out), a 2×2 mesh of k-points shifted from Γ by 0.5 and 0.5 of a step, Gaussian smearing of 0.2 eV and a dipole correction. Each gas is one molecule in a box, at the same cutoff. Structures were converged on r²SCAN+rVV10's own forces, to 0.03 eV/Å unless a doubt says otherwise, by our optimiser, in which a learned potential only chooses the next point. Each energy is then a single point with a search for lower electronic states, magnetic ones included. The values in optB88-vdW, rev-vdW-DF2 and RPBE are such single points on r²SCAN+rVV10's structures, and not those methods' own minima or saddles. RPBE has no dispersion term, so can put a state that dispersion binds, as it does a large adsorbed molecule, far too high.", "search_for_poses": "The bound state is the lowest unreacted one that the searches for reactions met, so only places near the reacting sites were tried.", "search_for_reactions": "The sorts of reaction were chosen by rule, from the molecule's groups and the face's sites. Each was searched with the potential PET-MAD (PET-MAD-S 1.6, learned from r²SCAN without spin), with D3(BJ) added, from many docked starts at a few sites of each kind, by climbing from half-made bonds and by driving them. DFT followed the likeliest paths of the likeliest sorts, going by their tops and by how firmly their products are held. A product is its own path's, and a lower one may lie at another site. A saddle has a negative curvature in DFT, and was followed down on both sides. No barrier was searched for between the gas, the bound state and a path's own start. A lower path, or another reaction altogether, may exist.", "warnings": "The optimiser's points go through the program's interface for dynamics, which can warn of a trajectory's energy whenever the search jumps to an unrelated structure. A real change of electronic state at a given structure shows against its single point, and is then listed as a doubt.", "states": "All of these are r²SCAN+rVV10's, unless a key names another method. An atom's number is its place in the cell, and a bonded neighbour is any atom within about 1.3 times the sum of the covalent radii, which at a saddle can be a mere contact. Energies count from the surface before the step, with any arriving gas far away. An imaginary wavenumber is from DFT's curvature along a direction that the optimiser's model gave, so its size is a lower limit. Where a molecule has no bound empty level, its LUMO is a state of its box. A d band's centre is taken from 10 eV below the Fermi level to 5 eV above. The dipole is the whole cell's, and is positive where its positive end is on top. Lists of vibrations hold the other atoms still, and so can give a smaller imaginary one. Positions are those of the molecule and the atoms that hold it, with the vacuum along +z."}, "known_errors": ["This method's transition states missed our check against measurements: r²SCAN+rVV10 put 18 of 19, mostly of small molecules on silicon and metals, lower against the gas than experiments do, and was off by 0.38 eV on average (76% of their mean size, or 3.7 decades in a rate at 250 °C), and rev-vdW-DF2 by 0.30 eV (59%). A second check judged r²SCAN+rVV10's mean errors by pass marks that we fixed beforehand. Its measurements are mostly of small molecules, and its desorptions mostly of weakly bound ones, near 200 K. The 55 free-energy barriers to desorption from metals were 22% off, mostly too high, which passes, but is no better than guessing one value for all (rev-vdW-DF2 was 30% off, mostly too low, and misses). Without Au and Ag r²SCAN+rVV10's error is 32%, which would miss. The 31 on bare oxides and graphite were 18% off, which passes (rev-vdW-DF2 was 29% off, and misses). The 20 prefactors of desorption were 1.5 decades off, mostly too high, which only just passes, but is no better than guessing one value for all. The 16 free-energy barriers to a first reaction on metals were 26% off, mostly too low, which misses (rev-vdW-DF2 was 26% off, mostly too low, and misses). The 14 free-energy barriers to a layer's decomposition on metals were 51% off, mostly too high, which misses, and is no better than guessing one value for all (rev-vdW-DF2 was 50% off, and misses). The worst was four times too high, in a perfect layer that left its fragments no free site, and 3 more layers gave no value. The 10 chances that a precursor reacts at a collision were 4.2 decades off, too high in 8, which misses, and is no better than guessing one value for all (rev-vdW-DF2 was 4.0 decades off, too high in 8, and misses). About half of those references are our estimates from the dose that saturates a face, whereas the calculation is for its best site. The 12 chances that H₂ or CH₄ reacts at a collision with a metal were 1.6 decades off, too high in 12, which passes (rev-vdW-DF2 was 1.0 decades off, too high in 10, and passes). The 43 full layers' densities were 27% off, which misses. On metals the outcome was right for 42 of 43 molecules that react on heating, and 18 of 27 that leave whole, which misses. Another 5 of its slowest cases hadn't ended. No rate was checked for a precursor of Mo, Ru or Hf, on a native oxide, or for any precursor on a layer.", "Outside the rates, energies are electronic ones, extrapolated to no smearing, with no zero-point, thermal or entropy terms and no spin–orbit coupling. They hold for this slab and coverage, and the slab's size wasn't varied for this case.", "The layer is one small, perfect patch, and its neighbours' rearranging adds noise to every energy. A molecule beside a gap, a step or an earlier loss may go much sooner. One that has made further bonds to the face or to its neighbours, which this layer leaves out, may go much later.", "These are calculated steps on ideal slabs, and no forecast of whether or where a film grows, even where the methods agree. A rule that we built on such steps called 22 of 50 published cases of selective deposition rightly (44%), where always saying “no selectivity” gets 25."], "binding": {"value": {"quantity": "adsorption energy, which is negative where it binds. With its sign turned it's the barrier to desorption, if none lies in the way of adsorption", "eV": {"r²SCAN+rVV10": -1.13, "optB88-vdW": -1.03, "rev-vdW-DF2": -1.0, "RPBE": -0.42}, "agreement": "The slab's 3 methods with dispersion agree on the sign, and span 0.13 eV, or 12% of r²SCAN+rVV10's value. RPBE, without dispersion, has the same sign as r²SCAN+rVV10."}, "held_by": "1 bond between its O and the face's W, 1 hydrogen bond between its H and the face's F and 1 hydrogen bond between its H and the face's O", "shortest_distances_Å": {"its O to the face's W": 2.24, "its H to the face's F": 1.98, "its H to the face's O": 2.0}, "states": {"the surface alone": {"bonded_neighbours_Å": {"W67": "10 W at 2.63 to 3.17", "F121": "C118 1.34"}, "bader_charges_e": {"W67": 0.01, "F121": -0.68}, "work_function_eV": 5.25, "d_band_centres_from_the_fermi_level_eV": {"W67": -0.23}, "dipole_e_Å": -0.16}, "the free molecule": {"bonded_neighbours_Å": {"O127": "H128 0.96, H129 0.96", "H129": "O127 0.96"}, "bader_charges_e": {"O127": -1.14, "H129": 0.57}, "homo_lumo_gap_eV": {"r²SCAN+rVV10": 7.22}}, "the bound molecule": {"bonded_neighbours_Å": {"W67": "O127 2.24, 10 W at 2.68 to 3.17", "F121": "C118 1.36", "O127": "H129 0.97, H128 0.97, W67 2.24", "H129": "O127 0.97"}, "bader_charges_e": {"W67": 0.27, "F121": -0.69, "O127": -1.23, "H129": 0.65, "sum over the atoms from the gas": 0.06}, "work_function_eV": 4.96, "dipole_e_Å": 0.07}}, "vibrations": {"method": "r²SCAN+rVV10, harmonic, with imaginary wavenumbers written as negative", "moving_atoms": "H2FO2", "zero_point_energy_less_the_reactants_eV": 0.1, "wavenumbers_per_cm": [3749, 3578, 1577, 725, 691, 677, 527, 473, 427, 330, 323, 319, 277, 178, 152]}, "positions_Å": "W67 12.22 10.93 12.70; C118 14.36 13.85 15.97; F121 13.38 12.91 15.84; O127 11.98 10.72 14.91; H128 11.12 11.07 15.21; H129 12.68 11.10 15.45"}, "reactions": [{"sort": "the group's replacement by the co-reactant", "equation": "C₅HF₆O₂* + H₂O → Hhfac + OH*", "reacting_bonds": {"where_the_path's_search_began": "at a W atom bonded to one O and ten W, for the first molecule that was tried", "bonds_to_form": ["H128–O85"], "bonds_to_break": ["O127–H128"], "pairs_that_the_search_drew_together": ["O127–W84"], "bonds_free_to_break_or_stay": ["O85–W83", "O85–W84", "C86–W80", "C87–W79", "C87–W80", "C88–W79", "O89–W78", "O89–W83", "F92–W74"]}, "outcome": "One saddle was found on the path.", "values": [{"quantity": "barrier, from the bound molecule to the highest saddle", "eV": {"r²SCAN+rVV10": 0.64, "optB88-vdW": 0.64, "rev-vdW-DF2": 0.6, "RPBE": 0.73}, "agreement": "The slab's 3 methods with dispersion span 0.04 eV, or 6% of r²SCAN+rVV10's value."}, {"quantity": "energy of the highest saddle, from the reactants apart", "eV": {"r²SCAN+rVV10": -0.49, "optB88-vdW": -0.39, "rev-vdW-DF2": -0.4, "RPBE": 0.31}, "agreement": "The slab's 3 methods with dispersion agree on the sign, and span 0.10 eV, or 20% of r²SCAN+rVV10's value. RPBE, without dispersion, has the opposite sign to r²SCAN+rVV10."}, {"quantity": "reaction energy with all the products on the surface, from the reactants apart", "eV": {"r²SCAN+rVV10": -0.68, "optB88-vdW": -0.57, "rev-vdW-DF2": -0.55, "RPBE": 0.14}, "agreement": "The slab's 3 methods with dispersion agree on the sign, and span 0.13 eV, or 19% of r²SCAN+rVV10's value. RPBE, without dispersion, has the opposite sign to r²SCAN+rVV10."}, {"quantity": "reaction energy with the by-product in the gas, from the reactants apart", "eV": {"r²SCAN+rVV10": 3.03, "optB88-vdW": 2.67, "rev-vdW-DF2": 2.57, "RPBE": 0.66}, "agreement": "The slab's 3 methods with dispersion agree on the sign, and span 0.46 eV, or 15% of r²SCAN+rVV10's value. RPBE, without dispersion, has the same sign as r²SCAN+rVV10."}, {"quantity": "desorption energy of the by-product, which includes the surface's relaxation afterwards, with no barrier searched for", "eV": {"r²SCAN+rVV10": 3.71, "optB88-vdW": 3.24, "rev-vdW-DF2": 3.12, "RPBE": 0.52}, "agreement": "The slab's 3 methods with dispersion agree on the sign, and span 0.59 eV, or 16% of r²SCAN+rVV10's value. RPBE, without dispersion, has the same sign as r²SCAN+rVV10."}], "states": [{"state": "the path's start", "is": "a minimum", "energy_eV": -0.93, "lengths_Å": {"H128–O85": 1.85, "O127–H128": 0.98, "O127–W84": 3.13, "O85–W83": 2.21, "O85–W84": 2.13, "C86–W80": 2.23, "C87–W79": 2.39, "C87–W80": 2.52, "C88–W79": 2.18, "O89–W78": 2.2, "O89–W83": 2.12, "F92–W74": 2.57}, "other_bonds_since_the_reactants": "W67–O127 and W68–O127 formed"}, {"state": "the saddle", "is": "a saddle", "energy_eV": -0.49, "lengths_Å": {"H128–O85": 1.09, "O127–H128": 1.42, "O127–W84": 2.96, "O85–W83": 2.25, "O85–W84": 2.2, "C86–W80": 2.25, "C87–W79": 2.4, "C87–W80": 2.5, "C88–W79": 2.18, "O89–W78": 2.2, "O89–W83": 2.13, "F92–W74": 2.59}, "angles_deg": {"O127–H128–O85": 141, "W83–O85–H128": 114, "W84–O85–H128": 98}, "imaginary_wavenumber_per_cm": 648, "bonded_neighbours_Å": {"W74": "10 W at 2.64 to 3.10", "W78": "O89 2.20, 10 W at 2.62 to 3.15", "W79": "C88 2.18, C87 2.40, 10 W at 2.61 to 3.15", "W80": "C86 2.25, C87 2.50, 10 W at 2.67 to 3.22", "W83": "O89 2.13, O85 2.25, 10 W at 2.66 to 3.22", "W84": "O85 2.20, 10 W at 2.61 to 3.24", "O85": "H128 1.09, C86 1.48, W84 2.20, W83 2.25", "C86": "O85 1.48, C87 1.48, C94 1.51, W80 2.25", "C87": "H98 1.09, C88 1.47, C86 1.48, W79 2.40, W80 2.50", "C88": "O89 1.41, C87 1.47, C90 1.50, W79 2.18", "O89": "C88 1.41, W83 2.13, W78 2.20", "F92": "C90 1.40", "O127": "H129 0.97, W67 2.21, W68 2.30", "H128": "O85 1.09"}, "bader_charges_e": {"W74": 0.19, "W78": 0.26, "W79": 0.3, "W80": 0.32, "W83": 0.44, "W84": 0.24, "O85": -1.2, "C86": 0.17, "C87": -0.27, "C88": 0.32, "O89": -1.14, "F92": -0.68, "O127": -1.27, "H128": 0.66}, "work_function_eV": 4.98, "dipole_e_Å": 0.06, "other_bonds_since_the_reactants": "W67–O127 and W68–O127 formed"}, {"state": "the path's end", "is": "a minimum", "energy_eV": -0.68, "lengths_Å": {"H128–O85": 0.98, "O127–H128": 2.4, "O127–W84": 2.99, "O85–W83": 2.39, "O85–W84": 2.28, "C86–W80": 2.21, "C87–W79": 2.39, "C87–W80": 2.53, "C88–W79": 2.18, "O89–W78": 2.24, "O89–W83": 2.13, "F92–W74": 2.56}, "bonded_neighbours_Å": {"W74": "10 W at 2.64 to 3.10", "W78": "O89 2.24, 10 W at 2.62 to 3.16", "W79": "C88 2.18, C87 2.39, 10 W at 2.61 to 3.15", "W80": "C86 2.21, C87 2.53, 10 W at 2.67 to 3.20", "W83": "O89 2.13, O85 2.39, 10 W at 2.66 to 3.20", "W84": "O85 2.28, 10 W at 2.63 to 3.21", "O85": "H128 0.98, C86 1.47, W84 2.28, W83 2.39", "C86": "O85 1.47, C87 1.48, C94 1.51, W80 2.21", "C87": "H98 1.09, C88 1.46, C86 1.48, W79 2.39, W80 2.53", "C88": "O89 1.41, C87 1.46, C90 1.50, W79 2.18", "O89": "C88 1.41, W83 2.13, W78 2.24", "F92": "C90 1.40", "O127": "H129 0.97, W67 2.14, W68 2.16", "H128": "O85 0.98"}, "bader_charges_e": {"W74": 0.19, "W78": 0.24, "W79": 0.29, "W80": 0.33, "W83": 0.38, "W84": 0.22, "O85": -1.18, "C86": 0.17, "C87": -0.26, "C88": 0.31, "O89": -1.14, "F92": -0.68, "O127": -1.26, "H128": 0.63}, "work_function_eV": 4.91, "dipole_e_Å": 0.11, "other_bonds_since_the_reactants": "W67–O127 and W68–O127 formed"}, {"state": "the surface after the step", "is": "a minimum", "lengths_Å": {"O127–W84": 2.24}, "bonded_neighbours_Å": {"W74": "10 W at 2.62 to 3.09", "W78": "10 W at 2.64 to 3.14", "W79": "10 W at 2.63 to 3.12", "W80": "10 W at 2.62 to 3.12", "W83": "10 W at 2.66 to 3.13", "W84": "O127 2.24, 10 W at 2.68 to 3.23", "O127": "H129 0.97, W68 2.13, W67 2.22, W84 2.24"}, "bader_charges_e": {"W74": 0.03, "W78": -0.03, "W79": -0.01, "W80": 0.01, "W83": -0.06, "W84": 0.15, "O127": -1.29}, "work_function_eV": 4.92, "dipole_e_Å": 0.1, "other_bonds_since_the_reactants": "W67–O127 and W68–O127 formed"}, {"state": "the leaving gas", "is": "a molecule of C₅H₂O₂F₆", "lengths_Å": {"H128–O85": 1.01}, "bonded_neighbours_Å": {"O85": "H128 1.01, C86 1.31", "C86": "O85 1.31, C87 1.36, C94 1.52", "C87": "H98 1.08, C86 1.36, C88 1.43", "C88": "O89 1.23, C87 1.43, C90 1.54", "O89": "C88 1.23", "F92": "C90 1.32", "H128": "O85 1.01"}, "bader_charges_e": {"O85": -1.16, "C86": 0.7, "C87": 0.01, "C88": 1.0, "O89": -1.15, "F92": -0.67, "H128": 0.65}, "homo_lumo_gap_eV": {"r²SCAN+rVV10": 3.76}}], "vibrations_at_its_top": {"method": "r²SCAN+rVV10, harmonic, with imaginary wavenumbers written as negative", "moving_atoms": "C5H4F7O3", "zero_point_energy_less_the_reactants_eV": -0.0, "wavenumbers_per_cm": [3661, 3129, 3060, 1991, 1398, 1273, 1246, 1240, 1210, 1177, 1164, 1107, 1086, 1074, 1032, 963, 959, 926, 902, 892, 787, 774, 752, 742, 697, 682, 668, 635, 622, 571, 533, 529, 499, 488, 484, 440, 396, 381, 362, 354, 341, 322, 309, 294, 245, 222, 205, 202, 163, 159, 103, 85, 71, 64, 62, 48, -658]}, "positions_Å": {"the saddle": "W67 12.21 10.92 12.64; W68 11.96 13.64 12.72; W74 7.34 6.00 12.58; W78 9.83 7.10 12.66; W79 7.12 8.72 12.63; W80 6.96 11.40 12.69; W83 9.78 9.83 12.67; W84 9.43 12.59 12.56; O85 9.46 11.30 14.35; C86 8.02 11.29 14.68; C87 7.40 9.94 14.68; C88 8.00 8.61 14.63; O89 9.37 8.50 14.30; C90 7.58 7.61 15.68; F91 8.45 7.53 16.69; F92 7.52 6.32 15.15; F93 6.37 7.86 16.17; C94 7.79 12.07 15.94; F95 8.23 13.34 15.84; F96 6.49 12.10 16.25; F97 8.45 11.52 16.99; H98 6.47 9.94 15.24; O127 11.68 12.12 14.43; H128 10.38 11.68 14.79; H129 12.35 12.22 15.12", "the surface after the step": "W67 12.20 10.90 12.66; W68 11.98 13.72 12.63; W74 7.36 6.02 12.54; W78 9.85 7.10 12.62; W79 7.20 8.72 12.60; W80 6.99 11.42 12.59; W83 9.64 9.78 12.63; W84 9.42 12.55 12.67; O127 11.18 12.33 14.03; H129 11.29 12.40 14.99"}}], "rates": {"about": "Rates are by transition-state theory, from each named method's energies on r²SCAN+rVV10's structures, with a value for each temperature. The spread is the range of the methods' logarithms. rev-vdW-DF2 and optB88-vdW are close kin, so their agreement shows little. Gases are ideal, with their translation, rigid rotation, symmetry number and spin. Calculated vibrations are r²SCAN+rVV10's harmonic ones, of the whole molecule and of the surface's light atoms that it engages. A small imaginary one counts as real, and any under 50 cm⁻¹ is raised to that. Every site is taken to cover 0.2 nm², to match the calculated one, to ignore its neighbours and to trap each molecule that strikes it while it's empty. Desorption follows from that by detailed balance. “At once” marks a constant over kT/h, about 10¹³ s⁻¹, where this theory fails and no spread is given. A reaction's rate is how fast an unreacted site is converted for good, if that were its only reaction. A layer's group that leaves as a molecule counts as lost only once it's in the gas. The rate includes the wait for a molecule, so it can't exceed the collisions, and methods that all reach that limit may still differ on the barrier. Tunnelling, other conformers and a weakly bound molecule's free gliding are left out, so the spread isn't the whole error. These are single steps on an ideal face, and not rates of growth.", "celsius": [150, 250, 350, 450], "gas_pressure_Pa": 10, "log10_collisions_with_a_site_per_second": [4.8, 4.7, 4.7, 4.7], "the_whole_molecule": {"vibrations": "calculated", "entropy_of_adsorption_J_per_mol_K_at_250_C_and_1_bar": -147, "desorption": {"log10_prefactor_per_second_at_250_C": 16.2, "arrhenius_activation_energy_eV_at_250_C": {"r²SCAN+rVV10": 1.02, "rev-vdW-DF2": 0.89, "optB88-vdW": 0.92}, "log10_rate_constant_per_second": {"r²SCAN+rVV10": [4.0, 6.4, 7.9, 9.0], "rev-vdW-DF2": [5.6, 7.6, 9.0, 9.9], "optB88-vdW": [5.2, 7.3, 8.7, 9.7], "spread": [1.6, 1.2, 1.1, 0.9]}}, "log10_share_of_sites_taken_if_it_did_not_react": {"r²SCAN+rVV10": [-0.1, -1.6, -3.2, -4.4], "rev-vdW-DF2": [-0.9, -2.9, -4.3, -5.3], "optB88-vdW": [-0.5, -2.5, -4.0, -5.0], "spread": [0.8, 1.3, 1.1, 0.9]}}, "reactions": [{"equation": "C₅HF₆O₂* + H₂O → Hhfac + OH*", "vibrations": "calculated", "over_its_transition_state_from_the_bound_molecule": {"log10_prefactor_per_second_at_250_C": 12.4, "arrhenius_activation_energy_eV_at_250_C": {"r²SCAN+rVV10": 0.53, "rev-vdW-DF2": 0.49, "optB88-vdW": 0.53}, "log10_rate_constant_per_second": {"r²SCAN+rVV10": [6.1, 7.3, 8.1, 8.7], "rev-vdW-DF2": [6.5, 7.6, 8.4, 8.9], "optB88-vdW": [6.0, 7.2, 8.1, 8.7], "spread": [0.5, 0.4, 0.3, 0.2]}}, "log10_reverse_rate_constant_per_second": {"r²SCAN+rVV10": [11.8, 12.0, 12.1, 12.2], "rev-vdW-DF2": [12.2, 12.4, 12.4, 12.5], "optB88-vdW": [11.8, 12.0, 12.2, 12.3], "spread": [0.4, 0.4, 0.3, 0.3]}, "desorption_of_its_by_product": {"log10_prefactor_per_second_at_250_C": 20.3, "arrhenius_activation_energy_eV_at_250_C": {"r²SCAN+rVV10": 3.67, "rev-vdW-DF2": 3.08, "optB88-vdW": 3.21}, "log10_rate_constant_per_second": {"r²SCAN+rVV10": [-23.5, -15.1, -9.5, -5.4], "rev-vdW-DF2": [-16.5, -9.4, -4.7, -1.3], "optB88-vdW": [-18.0, -10.7, -5.7, -2.2], "spread": [7.0, 5.7, 4.8, 4.1]}}, "log10_chance_that_a_colliding_molecule_reacts_before_it_leaves": {"r²SCAN+rVV10": [-33.3, -26.2, -21.5, -18.0], "rev-vdW-DF2": [-27.8, -21.8, -17.7, -14.8], "optB88-vdW": [-29.0, -22.7, -18.5, -15.5], "spread": [5.5, 4.4, 3.8, 3.2]}, "log10_rate_per_site_per_second": {"r²SCAN+rVV10": [-29.3, -21.5, -16.8, -13.4], "rev-vdW-DF2": [-23.0, -17.0, -13.0, -10.1], "optB88-vdW": [-24.3, -18.0, -13.8, -10.8], "spread": [6.3, 4.5, 3.8, 3.3]}}]}, "run_times": ["r²SCAN+rVV10 relaxation, with the learned potential PET-MAD choosing the steps, 6 runs (114 to 129 atoms): 152 to 1,048 s each on 16 vCPUs (AMD EPYC, Intel Xeon).", "r²SCAN+rVV10 single point, with a search for lower electronic states, 9 runs (114 to 129 atoms): 1,022 to 3,966 s each on 16 vCPUs (AMD EPYC, Intel Xeon).", "r²SCAN+rVV10 relaxation of a molecule in the DFT code, with the learned potential PET-MAD choosing the steps, 2 runs (3 to 15 atoms): 14 to 90 s each on 8 vCPUs (AMD EPYC, Intel Xeon).", "r²SCAN+rVV10 single point of a molecule in the DFT code, with a search for lower electronic states, 2 runs (3 to 15 atoms): 15 to 35 s each on 8 vCPUs (AMD EPYC).", "search for the step's paths with the learned potential PET-MAD and D3(BJ) (129 atoms): 2,334 s on 32 vCPUs (Intel Xeon).", "r²SCAN+rVV10 search for saddles and their ends in the DFT code, with the learned potential PET-MAD choosing the steps (129 atoms): 1,913 s on 16 vCPUs (AMD EPYC).", "anneals by molecular dynamics, and relaxations with a learned potential, and not DFT (114 atoms): 53 s on one shared H100.", "rev-vdW-DF2 single point of a molecule in the DFT code, with a search for lower electronic states, 2 runs (3 to 15 atoms): 12 to 33 s each on 8 vCPUs (AMD EPYC).", "optB88-vdW single point of a molecule in the DFT code, with a search for lower electronic states, 2 runs (3 to 15 atoms): 11 to 33 s each on 8 vCPUs (AMD EPYC).", "RPBE single point of a molecule in the DFT code, with a search for lower electronic states, 2 runs (3 to 15 atoms): 7 to 19 s each on 8 vCPUs (AMD EPYC).", "rev-vdW-DF2 single point, with a search for lower electronic states (126 atoms): 820 s on 16 vCPUs (Intel Xeon).", "optB88-vdW single point, with a search for lower electronic states (126 atoms): 629 s on 16 vCPUs (AMD EPYC).", "RPBE single point, with a search for lower electronic states (126 atoms): 562 s on 16 vCPUs (AMD EPYC).", "rev-vdW-DF2 single points on 4 structures in the DFT code, with a search for lower electronic states (129 atoms): 2,338 s on 16 vCPUs (AMD EPYC).", "optB88-vdW single points on 4 structures in the DFT code, with a search for lower electronic states (129 atoms): 2,393 s on 16 vCPUs (AMD EPYC).", "RPBE single points on 4 structures in the DFT code, with a search for lower electronic states (129 atoms): 2,045 s on 16 vCPUs (AMD EPYC).", "r²SCAN+rVV10 force constants by finite differences in the DFT code, 10 runs (114 to 129 atoms): 629 to 12,447 s each on 16 vCPUs (AMD EPYC, Intel Xeon).", "r²SCAN+rVV10 force constants by finite differences in the DFT code, 2 runs (3 to 15 atoms): 36 to 1,070 s each on 8 vCPUs (AMD EPYC, Intel Xeon)."]}